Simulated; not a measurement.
{"formula": "C13H17ClN2O", "space_group": "P-1", "property": "spin–orbit splittings at the band edges", "method": {"name": "r²SCAN with spin–orbit coupling", "program": "dft", "known_error": "In our tests on 11 semiconductors with no atom heavier than tellurium, r²SCAN's split-off energies were typically 5% under the measured ones (in Carrier and Wei, arXiv:cond-mat/0403409), while its gaps are usually too narrow, and its spin splittings have had only one test against measurement (Sakano et al., arXiv:1205.3005)."}, "notes": ["The bands, and so the gap, were made self-consistent with spin–orbit coupling, with no atom moved.", "The crystal has an inversion, which with time reversal keeps every level twofold, so no band's spins are split.", "Coordinates of k are in the reciprocal axes of the conventional cell.", "The remaining notes are on the crystal's structure and ground state.", "In a crystal of molecules, the gap in r²SCAN+rVV10 was typically 35 to 45% narrower than by G₀W₀ in our tests."], "structure": {"cell": {"a": 6.851, "b": 8.276, "c": 11.327, "alpha": 70.84, "beta": 85.59, "gamma": 87.82}, "sites": [["C", "2i", 0.0336, 0.098, 0.2633], ["C", "2i", 0.0902, 0.6872, 0.6657], ["C", "2i", 0.0955, 0.5467, 0.6251], ["C", "2i", 0.1058, 0.921, 0.3394], ["C", "2i", 0.1368, 0.1643, 0.1347], ["C", "2i", 0.1924, 0.8935, 0.7479], ["C", "2i", 0.2535, 0.7459, 0.7037], ["C", "2i", 0.2766, 0.4653, 0.6207], ["C", "2i", 0.2711, 0.1761, 0.9403], ["C", "2i", 0.2724, 0.3553, 0.9538], ["C", "2i", 0.3232, 0.9101, 0.3605], ["C", "2i", 0.4324, 0.6635, 0.6993], ["C", "2i", 0.4433, 0.5226, 0.6571], ["H", "2i", 0.0368, 0.499, 0.399], ["H", "2i", 0.0184, 0.8856, 0.4289], ["H", "2i", 0.0706, 0.8305, 0.2921], ["H", "2i", 0.1704, 0.9398, 0.0865], ["H", "2i", 0.1713, 0.4211, 0.1197], ["H", "2i", 0.2292, 0.8711, 0.8444], ["H", "2i", 0.1796, 0.4455, 0.8884], ["H", "2i", 0.184, 0.1749, 0.864], ["H", "2i", 0.2576, 1.0142, 0.6883], ["H", "2i", 0.2872, 0.3547, 0.5889], ["H", "2i", 0.3624, 1.0022, 0.4049], ["H", "2i", 0.3614, 0.7825, 0.4217], ["H", "2i", 0.4117, 0.9345, 0.272], ["H", "2i", 0.4193, 0.1285, 0.9265], ["H", "2i", 0.4201, 0.4051, 0.943], ["H", "2i", 0.4185, 0.5453, 0.3431], ["H", "2i", 0.438, 0.2958, 0.2698], ["O", "2i", 0.0762, 0.219, 0.3263], ["N", "2i", 0.1776, 0.0715, 0.061], ["N", "2i", 0.1883, 0.3242, 0.082], ["Cl", "2i", 0.211, 0.6862, 0.1053]], "relaxed_in": "r²SCAN+rVV10", "starting_structure": "a measured one from the Crystallography Open Database"}, "values": {"r²SCAN_gap_without_the_coupling_eV": 4.01, "r²SCAN_gap_with_the_coupling_eV": 4.01, "valence_top_at": "near k = (0.21, −0.17, 0.1)", "conduction_bottom_at": "zone-boundary point k = (0.5, 0, 0.5)", "valence_spin_splitting_meV": 0, "valence_spin_splitting_coefficient_α_eV_Å": 0, "conduction_spin_splitting_meV": 0, "conduction_spin_splitting_coefficient_α_eV_Å": 0}, "ground_state": {"method": "r²SCAN+rVV10", "program": "dft", "energy_above_hull_meV_per_atom": 158, "magnetic_order": "none"}, "notes_on_the_results": {"notes": ["Without the coupling, neither edge is a threefold level that lies clear of the other bands, so no split-off energy is given.", "The remaining notes are on the crystal's structure and ground state.", "Its volume ends 7% smaller than in the measured structure from which it began. The calculation leaves out thermal and zero-point expansion."]}, "run_times": {"this_property": ["r²SCAN single point, 2 runs (68 atoms): 9 s (18 k-points) and 29 s (72 k-points) on 16 vCPUs (Intel Xeon).", "r²SCAN single point with band energies, 3 runs (68 atoms, 18 k-points): from 16 s (bands at 15 k-points) to 42 s (bands at 95 k-points) on 16 vCPUs (Intel Xeon), summing to 79 s.", "r²SCAN+SOC single point with band energies (68 atoms, 18 k-points, with a search for the band edges over many further k-points): 25 s on 16 vCPUs (AMD EPYC).", "Together these used 38 vCPU-minutes."]}}